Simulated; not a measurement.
{"formula": "Pb2(BO3)Br", "space_group": "P321", "property": "point defect", "of": {"defect": "Si on B's site"}, "method": {"name": "HSE06 supercell at one k-point, with the atoms held where r²SCAN left them after a search in PBEsol, and corrected for its size", "program": "VASP 6.6.1, with our DFT code for the band gap and the permittivities, and pydefect 0.10.1 for the correction"}, "notes": ["Charges from +1 to −1 were calculated, in a supercell of 56 atoms whose images lie 10.0 Å apart. There, at one mean-value k-point, away from Γ, VASP relaxed eleven defect structures with PBEsol, and then, with r²SCAN, the best at each charge that the defect held. A relaxation stops, often at its first step in the second functional, once it is predicted to gain under 4 meV more in the first or 8 meV in the second, and that gain is counted. One that runs out of steps may have up to 50 meV left. The size correction (after Kumagai and Oba) uses a static permittivity of 10.9 to 14.5 by axis.", "Only the nearest neighbours are listed, so longer bonds may be left out.", "In such a compound of Pb, HSE06's gap may be too wide as well as too narrow, and the levels' depths err with it.", "The remaining notes are on the crystal's structure and ground state.", "The gap in r²SCAN is typically 20 to 30% too narrow, by our tests.", "With spin–orbit coupling a gap in r²SCAN is usually too narrow, so it needn't be nearer the real one than the gap without."], "structure": {"cell": {"a": 4.99, "c": 6.79}, "sites": [["Pb", "2d", "1/3", "2/3", 0.21], ["B", "1a", 0, 0, 0], ["O", "3e", 0.7238, 0, 0], ["Br", "1b", 0, 0, 0.5]], "relaxed_in": "r²SCAN", "starting_structure": "a calculated one from the Open Quantum Materials Database"}, "values": {"host_band_gap_eV": 4.29, "stable_charges": [1, -1], "transition_levels": [{"charges": "+1/-1", "above_valence_band_eV": 3.32, "below_conduction_band_eV": 0.96}]}, "ground_state": {"method": "r²SCAN", "program": "our DFT code", "energy_above_hull_meV_per_atom": 0, "magnetic_order": "none"}, "notes_on_the_results": {"notes": ["VASP then ran HSE06 on three of the defect's structures and on the perfect cell, with the atoms held. Those are the states that were stable in r²SCAN or might become so, and the hybrid hasn't tested any other charge. The valence-band top is the perfect cell's highest level, moved by r²SCAN's step from its k-point to the true top, and the gap of 4.3 eV is HSE06's by our DFT code. These values leave out spin–orbit coupling, which narrows the ground state's gap by 0.37 eV.", "As the Fermi level rises through the gap, the defect's charge goes from +1 to −1. (+1/−1) lies 3.32 eV above the valence-band top and 0.96 eV below the conduction-band bottom. It takes more than one electron at once (negative U), and there the charge 0 lies 0.23 eV higher.", "Counting from the valence-band top, the study from r²SCAN's energies, in the same gap, has (+1/−1) at 3.23 eV.", "At a charge of +1, it has 3 O at 1.59 Å and 1 Br at 2.39 Å, where B had 3 O at 1.38 Å, and lies 0.5 Å off the site. At a charge of −1, it has 3 O at 1.63 to 1.67 Å, where B had 3 O at 1.38 Å, and lies 0.7 Å off the site, and one O atom has moved 1.2 Å off its site."], "on_the_method": {"known_error": "Twenty donors' levels were 0.13 eV from measured ones on average, but the eight deeper than 0.1 eV were 0.3 off and the worst 1.2."}}, "run_times": {"this_property": ["Our DFT code, r²SCAN single point, 2 runs (7 atoms): 6 s (100 k-points) and 17 s (288 k-points) on 4 vCPUs.", "Our DFT code, HSE06 single point with band energies (7 atoms, 36 k-points, bands at 1 k-point): 14 s on 16 vCPUs (AMD EPYC).", "Our DFT code, r²SCAN single point with band energies (7 atoms, 144 k-points, bands at 4 k-points): 11 s on 4 vCPUs (Intel Xeon).", "Our DFT code, r²SCAN DFPT Γ-point phonons, permittivity and Born charges with their ground state (7 atoms, 100 k-points, further k-points of its own for the field's response): 33 s on 16 vCPUs (Intel Xeon).", "pydefect, finite-size charge corrections, 12 runs: 2 to 4 s each on 4 vCPUs (AMD EPYC), summing to 35 s.", "Its runs, timed or not, include those on the perfect crystal, and the semilocal search for the defect's structures."]}}